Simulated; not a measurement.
{"formula": "Ca8Zn4Ge5Si3O28", "space_group": "P1", "property": "orbital make-up of the electronic states", "method": {"name": "r²SCAN, with Löwdin's projections of the states", "program": "our DFT code", "known_error": "In our tests on 61 crystals, our DFT code and VASP agreed within 0.05 eV on a centre and 1 point on a share nine times in ten, but another choice of orbitals often changes a share by 10 to 60% of itself, and typically moves a centre by 0.1 eV, or by 0.3 for an early metal's d and 0.7 for a metal's p."}, "notes": ["Our DFT code projects the states on free atoms' orbitals, made orthogonal by Löwdin's method, and our own script averages over energy, so counts and shares are approximate.", "A shell's centre is the mean energy of the middle 80% of its filled states, over all its element's atoms, and its marks are the means around their 10% and 90% points. Its count includes its share of the bonds, so a formally empty shell has one too.", "What a shell has below the lowest energy that is counted, as in the 2s bands of N, O and F, is left out, so its count can be short.", "In our tests against measurement (in arXiv:1505.05245 and arXiv:2007.11150), r²SCAN put the d states of Zn and Cd 1.6 to 3.2 eV too high.", "Energies are from the valence-band top, and states are counted down to −12 eV, or −17 for Zn 3d and Ge 4s. A shell may have gaps between its marks, so its centre is a mean and needn't be a level. Weight in a distant band can pull a mark far out, and the centre too.", "The shares of the highest filled and the lowest empty state are means over any states that are degenerate with them. Those within 0.3 eV can differ, since a flatter band nearby can outweigh that state.", "The empty d shell of Ca is projected on for the shares, and not for the counts.", "The d shell of Ca is wide enough to take in part of the neighbours' states, so its weight in the filled states can be too high.", "The remaining notes are on the crystal's structure and ground state.", "The gap in r²SCAN is typically 20 to 30% too narrow, by our tests."], "caution": "Some of these results are doubtful; see the notes after them.", "structure": {"cell": {"a": 7.921, "b": 9.027, "c": 9.399, "alpha": 66.4, "beta": 89.84, "gamma": 89.97}, "sites": [["Ca", "1a", 0, 0, 0], ["Ca", "1a", 0.0653, 0.5051, 0.4974], ["Ca", "1a", 0.2044, 0.2515, 0.2708], ["Ca", "1a", 0.3651, 0.6603, 0.6778], ["Ca", "1a", 0.5008, 0.412, 0.4417], ["Ca", "1a", 0.563, 0.9114, 0.9435], ["Ca", "1a", 0.7046, 0.1603, 0.1765], ["Ca", "1a", 0.8627, 0.7597, 0.7625], ["Zn", "1a", 0.1929, 0.6291, 0.0848], ["Zn", "1a", 0.3778, 0.2851, 0.8585], ["Zn", "1a", 0.691, 0.7867, 0.3605], ["Zn", "1a", 0.8748, 0.1296, 0.583], ["Ge", "1a", 0.0515, 0.4291, 0.8937], ["Ge", "1a", 0.2372, 0.0844, 0.6784], ["Ge", "1a", 0.3288, 0.8311, 0.2661], ["Ge", "1a", 0.7358, 0.3308, 0.7631], ["Ge", "1a", 0.8269, 0.585, 0.1777], ["Si", "1a", 0.0114, 0.9291, 0.3894], ["Si", "1a", 0.5119, 0.4848, 0.0534], ["Si", "1a", 0.5533, 0.9861, 0.5533], ["O", "1a", 0.006, 0.7608, 0.5389], ["O", "1a", 0.0242, 0.498, 0.2444], ["O", "1a", 0.0396, -0.0012, 0.7461], ["O", "1a", 0.0522, 0.2486, 0.0543], ["O", "1a", 0.1089, 0.6139, 0.8999], ["O", "1a", 0.186, 0.4244, 0.7469], ["O", "1a", 0.2071, 0.9703, 0.3172], ["O", "1a", 0.2221, 0.8268, 0.1057], ["O", "1a", 0.2365, 0.2686, 0.5171], ["O", "1a", 0.3308, 0.6459, 0.4257], ["O", "1a", 0.3419, 0.0867, 0.8407], ["O", "1a", 0.359, 0.9439, 0.6286], ["O", "1a", 0.3852, 0.4878, 0.1904], ["O", "1a", 0.4619, 0.3184, 0.0346], ["O", "1a", 0.5076, 0.6532, 0.9041], ["O", "1a", 0.5258, 0.9175, 0.1968], ["O", "1a", 0.5389, 0.4144, 0.6922], ["O", "1a", 0.5571, 0.1529, 0.402], ["O", "1a", 0.6045, 0.8185, 0.5371], ["O", "1a", 0.6785, 0.9923, 0.6893], ["O", "1a", 0.7057, 0.4432, 0.1295], ["O", "1a", 0.7221, 0.5887, 0.3398], ["O", "1a", 0.7362, 0.1464, 0.9244], ["O", "1a", 0.8272, 0.7696, 0.017], ["O", "1a", 0.8439, 0.478, 0.8127], ["O", "1a", 0.8481, 0.3272, 0.6046], ["O", "1a", 0.8862, 0.9247, 0.2529], ["O", "1a", 0.9611, 0.0956, 0.408]], "relaxed_in": "r²SCAN", "starting_structure": "a calculated one from the Materials Project"}, "values": {"filled_shells": {"Zn 3d": {"electrons_per_atom": 9.9, "centre_eV": -3.96, "lower_mark_eV": -5.0, "upper_mark_eV": -1.4}, "Ge 4s": {"electrons_per_atom": 0.5, "centre_eV": -6.93, "lower_mark_eV": -7.6, "upper_mark_eV": -4.8}, "Ge 4p": {"electrons_per_atom": 1.0, "centre_eV": -3.92, "lower_mark_eV": -5.4, "upper_mark_eV": -2.0}, "Si 3p": {"electrons_per_atom": 0.9, "centre_eV": -3.91, "lower_mark_eV": -5.6, "upper_mark_eV": -1.8}, "O 2p": {"electrons_per_atom": 5.2, "centre_eV": -2.26, "lower_mark_eV": -5.2, "upper_mark_eV": -0.5}}, "shares_within_0.3_eV_of_the_valence_band_top_percent": {"O 2p": 85, "Zn 3d": 11, "Ca 3d": 1, "the rest": 2}, "shares_within_0.3_eV_of_the_conduction_band_bottom_percent": {"Ge 4s": 12, "O 2p": 11, "Ca 3d": 1, "the rest": 76}, "shares_of_the_highest_filled_state_percent": {"O 2p": 85, "Zn 3d": 12, "Ca 3d": 1, "the rest": 2}, "shares_of_the_lowest_empty_state_percent": {"Ge 4s": 11, "O 2p": 8, "Ca 3d": 1, "the rest": 79}}, "ground_state": {"method": "r²SCAN", "program": "our DFT code", "energy_above_hull_meV_per_atom": 3, "magnetic_order": "none"}, "notes_on_the_results": {"notes": ["The rest of the states lies in shells that aren't named, such as most elements' outer s, or in no orbital, as between the atoms. At the conduction-band bottom it is so large that the named shells are a poor description. Most metals' empty p shells aren't projected on, so their neighbours' counts and shares take in part of that weight."]}, "run_times": {"this_property": ["Our DFT code, r²SCAN single point with density of states, 2 runs (48 atoms, 36 k-points, 7×7×7 k-mesh for the density of states): 9.7 to 12 min each on 16 vCPUs (AMD EPYC).", "Of these, the runs added for the analysis of the shells (methods run: r²SCAN) used 3.1 vCPU-hours.", "Of these, the runs added for the analysis of the band edges (methods run: r²SCAN) used 2.6 vCPU-hours.", "A calculation may also rest on runs that weren't added for it."]}}